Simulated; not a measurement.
{"formula": "LiCuPdO4", "space_group": "Imma", "property": "altermagnetism and spin splitting", "method": {"name": "r²SCAN", "program": "dft", "known_error": "Its classing of a given order agreed with a second analysis for all 137 antiferromagnets in our tests, so it is as sure as the calculated order and structure."}, "notes": ["The remaining notes are on the crystal's structure and ground state.", "r²SCAN can choose the wrong magnetic order, or give one to a crystal that really has none."], "caution": "The crystal's structure or ground state is in some doubt; see the notes after the results.", "structure": {"cell": {"a": 5.823, "b": 5.977, "c": 8.385}, "sites": [["Li", "4e", 0, 0.25, 0.6337], ["Cu", "4c", 0.25, 0.25, 0.25], ["Pd", "4a", 0, 0, 0], ["O", "8h", 0, 0.0255, 0.2377], ["O", "8i", 0.228, 0.25, 0.0126]], "relaxed_in": "r²SCAN", "starting_structure": "a calculated one from the Alexandria database"}, "values": {"is_altermagnet": false, "largest_spin_moment_within_a_sphere_μB": 1.01, "best_other_order_less_best_altermagnet_meV_per_magnetic_atom": -70}, "ground_state": {"method": "r²SCAN", "program": "dft", "energy_above_hull_meV_per_atom": 0, "magnetic_order": "antiferromagnetic"}, "notes_on_the_results": {"notes": ["In the calculated order, spins are parallel out to 2.91 Å, and opposed in all of the Cu–Cu pairs at 5.15 Å and in none at 5.82 Å. The real crystal's pattern can be another.", "It isn't an altermagnet, since a translation takes one spin's atoms to the other's, which makes the two spins' bands the same at every k-point. Of the orders that were searched, the best altermagnet lies 70 meV per Cu higher. That compares the best order of each sort on the structure and k-points of the search's rougher runs, and so leaves out what each gains by relaxing.", "The remaining notes are on the crystal's structure and ground state.", "Without a U, the gap in r²SCAN of a compound with moments on an open d shell can be several times too narrow."]}}